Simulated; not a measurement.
{"formula": "Ba2BiSbO6", "space_group": "C2/m", "property": "Seebeck coefficient against doping and temperature", "of": {"carriers": "electrons"}, "method": {"name": "Boltzmann equation at a constant relaxation time, on r²SCAN's bands with spin–orbit coupling", "program": "The DFT code and BoltzTraP2 26.3.1", "known_error": "In our only tests with gaps over 1 eV in r²SCAN, on three oxides and TiCoSb, whose gaps reach 2.2 eV, it fell short of all 14 measured coefficients, typically by a third."}, "notes": ["BoltzTraP2 interpolated the bands from 582 k-points that symmetry leaves distinct, and misses further points near the edges by about 1 meV.", "Each mass is that of one parabolic band with as many electrons and the same conductivity or Seebeck coefficient.", "The values without an axis are for grains of all orientations side by side. In so low a symmetry the axes are the conductivity's principal ones, which are found anew at each doping and temperature.", "While one sign of carrier conducts, the coefficient depends on how the relaxation time changes with energy, and not on its length. The second set of values has scattering in proportion to the density of states, which in doped crystals missed measurements by more, nearly always falling short, and sometimes had the wrong sign.", "Doping only moves the Fermi level in the static crystal's bands, which is crude at 10²¹ per cm³. Phonon drag and polarons are left out, and whether the crystal can be so doped or so heated isn't calculated.", "The remaining notes are on the crystal's structure and ground state.", "With spin–orbit coupling a gap in r²SCAN is usually too narrow, so it needn't be nearer the real one than the gap without."], "values": {"net_doping_per_cm3": [1e+18, 1e+19, 1e+20, 1e+21], "seebeck_coefficient_microvolt_per_K": {"300 K": [-444, -254, -114, -40], "600 K": [-570, -374, -199, -76], "900 K": [-643, -446, -258, -105]}, "seebeck_coefficient_with_scattering_by_density_of_states_microvolt_per_K": {"300 K": [-364, -180, -47, -6], "600 K": [-472, -278, -110, -18], "900 K": [-542, -345, -162, -37]}, "seebeck_coefficient_by_axis_microvolt_per_K": {"best conducting": {"300 K": [-444, -253, -111, -39], "600 K": [-566, -371, -195, -74], "900 K": [-639, -442, -254, -108]}, "second": {"300 K": [-442, -252, -113, -42], "600 K": [-569, -373, -200, -79], "900 K": [-647, -450, -263, -104]}, "third": {"300 K": [-447, -258, -118, -40], "600 K": [-576, -380, -202, -76], "900 K": [-644, -446, -257, -105]}}, "conductivity_over_relaxation_time_1e18_per_ohm_m_s": {"300 K": [0.07, 0.69, 6.5, 51], "600 K": [0.064, 0.64, 6.1, 48], "900 K": [0.057, 0.57, 5.5, 44]}, "conductivity_over_relaxation_time_by_axis_1e18_per_ohm_m_s": {"best conducting": {"300 K": [0.077, 0.76, 7.1, 52], "600 K": [0.069, 0.69, 6.5, 49], "900 K": [0.061, 0.6, 5.8, 45]}, "second": {"300 K": [0.069, 0.68, 6.3, 52], "600 K": [0.062, 0.62, 5.9, 49], "900 K": [0.056, 0.56, 5.4, 45]}, "third": {"300 K": [0.063, 0.63, 6.1, 49], "600 K": [0.06, 0.6, 5.9, 46], "900 K": [0.055, 0.55, 5.3, 42]}}, "fermi_level_above_the_conduction_band_bottom_eV": {"300 K": [-0.06, 0.01, 0.11, 0.33], "600 K": [-0.19, -0.07, 0.07, 0.31], "900 K": [-0.36, -0.18, 0.02, 0.29]}, "conductivity_mass_in_electron_masses": {"300 K": [0.4, 0.41, 0.43, 0.56], "600 K": [0.44, 0.44, 0.46, 0.59], "900 K": [0.49, 0.49, 0.51, 0.64]}, "seebeck_mass_in_electron_masses": {"300 K": [0.68, 0.7, 0.91, 1.3], "600 K": [0.91, 0.92, 1.0, 1.3], "900 K": [1.1, 1.1, 1.1, 1.3]}, "highest_power_factor_over_relaxation_time_1e10_W_per_m_K2_s": {"300 K": 9.5, "600 K": 31, "900 K": 53}, "doping_at_that_power_factor_per_cm3": {"300 K": 4e+20, "600 K": 5e+20, "900 K": 5e+20}, "seebeck_coefficient_at_that_power_factor_microvolt_per_K": {"300 K": -67, "600 K": -111, "900 K": -141}, "with_a_coefficient_of_at_least_100_microvolt_per_K": {"highest_power_factor_over_relaxation_time_1e10_W_per_m_K2_s": {"300 K": 9.0}, "doping_at_that_power_factor_per_cm3": {"300 K": 1e+20}, "seebeck_coefficient_at_that_power_factor_microvolt_per_K": {"300 K": -101}}, "gap_of_these_bands_eV": 2.02}, "structure": {"cell": {"a": 10.465, "b": 6.041, "c": 6.094, "beta": 125.32}, "sites": [["Ba", "4i", 0.2489, 0, 0.7459], ["Bi", "2a", 0, 0, 0], ["Sb", "2d", 0, 0.5, 0.5], ["O", "4i", 0.2692, 0, 0.2141], ["O", "8j", 0.0294, 0.2666, 0.2999]], "relaxed_in": "r²SCAN", "starting_structure": "a measured one from the Crystallography Open Database"}, "ground_state": {"method": "r²SCAN", "program": "dft", "energy_above_hull_meV_per_atom": 0, "magnetic_order": "none"}, "notes_on_the_results": {"notes": ["The bands have a gap of 2.02 eV, against a gap of 2.28 eV without spin–orbit coupling.", "Within 0.3 eV of their bottom, the conduction bands have minima at the zone-boundary point k = (0, 0, 0.5) (one valley), at the zone-boundary point k = (1, 0, −0.5) (one valley, 0.01 eV higher), at the zone-boundary point k = (0.5, 0.5, 0) (2 valleys, 0.10 eV higher) and at Γ (one valley, 0.21 eV higher). Here k is in the reciprocal axes of the conventional cell. Valleys with a barrier of under 15 meV between them count as one.", "The highest power factor is sought among the dopings of 10¹⁷ to 10²¹ per cm³ that give the coefficient the carriers' own sign, and leave the Fermi level within 0.5 eV of the gap. At 300 K its coefficient is under 100 μV/K in size, so the carriers' own conduction of heat would leave a poor thermoelectric.", "The remaining notes are on the crystal's structure and ground state.", "Without spin–orbit coupling, a wide gap in r²SCAN of an oxide of Bi is typically within about 10% of the measured edge of absorption."]}, "run_times": {"this_property": ["r²SCAN+SOC single point with band energies, 3 runs (10 atoms, 4×4×4 k-mesh): from 16 s (bands at 68 k-points) to 41 s (bands at 296 k-points) on 16 vCPUs (AMD EPYC), summing to 93 s.", "BoltzTraP2, band interpolation and Boltzmann transport (10 atoms, 2 bands, 582 irreducible k-points): 5 s on 4 vCPUs (Intel Xeon).", "BoltzTraP2, band interpolation and search for valleys (10 atoms, 2 bands, 582 irreducible k-points): 4 s on 4 vCPUs (Intel Xeon).", "Together these used 25 vCPU-minutes."]}}